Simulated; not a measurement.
{"material": "amorphous Mg₀.₆Hf₀.₄O₁.₄ on monolayer WS₂", "family": "amorphous insulators on monolayer channels", "design": {"channel": "WS2", "host": "Mg", "guest": "Hf", "share": 0.4, "nitrogen": 0}, "what": "one periodic stack of amorphous Mg₀.₆Hf₀.₄O₁.₄ and monolayer WS₂, with two interfaces", "formula": "Hf21Mg31W12H8O77S24", "method": "A stack is periodic, with one perfect trigonal prismatic sheet of 12 formula units between the two faces of a film of the insulator. The film was melted and quenched alone by the learned potential PET-MAD, with every mass set to 25 u, and four hydrogens on each face, which extra anions balance (two H₂O in an oxide). Restraints kept it within 21 Å, the anions apart, and each hydrogen on an anion near its face. That potential, with D3's dispersion, laid the sheet on the film and set the stack's height. Then r²SCAN+rVV10 relaxed its atoms for up to about eight steps at Γ, and r²SCAN at one other k-point lined up the sheet and the film's middle by the potentials at their atoms. The insulator's edges are medians over 6 cells of the glass alone, which PET-MAD quenched and r²SCAN relaxed. They are from PBE0 with 1/ε∞ of exact exchange, in one snapshot of PET-MAD's zero-point and 300 K vibrations. The sheet is cut from the 2H crystal, as r²SCAN+rVV10 relaxes that. Its edges are the free sheet's in HSE06, each moved as spin–orbit coupling moves r²SCAN's. The code is our DFT code, but for the crystal, the spin–orbit shifts and the glass's ε∞, which are VASP's.", "check_against_measurements": {"summary": "This method failed its check, against 20 barriers for holes by photoemission on MoS₂ and WS₂ of one or more layers. A change of insulator was 1.31 eV off (root mean square), where 0.5 was allowed and predicting no change gives 1.28. The values were 1.0 eV off, and the worst, one each of TiO₂ and ZnO, 2.5 eV. Three changes of channel on silica were 0.95 eV off, against 0.57. Six conduction edges by internal photoemission were from 0.4 eV too low to 1.4 eV too high. These figures are from before hydrogen was tethered to the anions in the melt. The channel's gap, which the barrier for electrons subtracts, is unchecked, as are the density, the permittivity and the bonds.", "properties": {}}, "caveats": ["The barriers rest on the dipoles of the film's faces, which the potential and the assumed amount of hydrogen set, and the standard errors leave that out. The potential feels no long-range field, and nothing keeps a film unpolarised. So a stack's barriers are for the film's middle, between faces whose own can differ by 2 eV. An insulator that is grown on a sheet may meet it quite differently, and its screening of the sheet's gap isn't included.", "A stack has a gap if r²SCAN gives it over 0.3 eV at its one k-point. The others are averaged in, and the mean is unsound if they are the majority.", "By our own rule, a cell is partly crystallised if its cations' strongest Bragg peak is over half a perfect crystal's. Glassy ones have 0.15 to 0.4 of it, and some lie between.", "The hybrid's gaps of these glasses can miss those of real films by about 2 eV either way. Silica's is 9.9 eV against a measured 8.9 (Afanas'ev and Stesmans, 2000).", "The quick quench leaves defects in some films, such as molecules of water, or silicon with under four anions."], "this_stack": {"electron_barrier_ev": 2.535, "hole_barrier_ev": 1.588, "r2scan_gap_at_one_k_point_ev": 1.723}, "mean_of_all_stacks": {"electron_barrier_ev": 2.635, "hole_barrier_ev": 1.485, "percent_with_a_gap": 100.0}, "partly_crystallised": false, "strongest_bragg_peak_of_the_cations": 0.314, "closest_pair_across_without_hydrogen": {"atoms": "S–O", "angstrom": 2.88}, "hydrogens_on_no_anion": 0, "oxygens_with_two_or_more_hydrogens": 0, "quench_ps": 14.7, "structure_from_learned_potential": {"lattice_angstrom": [[10.97, 0.0, 0.0], [-5.485, 9.5, 0.0], [0.0, 0.0, 23.772]], "sites_fractional": [["W", 0.1952, 0.6767, 0.0659], ["S", 0.8615, 0.343, 0.0001], ["S", 0.8615, 0.3446, 0.1314], ["W", 0.3618, 0.0105, 0.0664], ["S", 0.0304, 0.6784, 0.9996], ["S", 0.0292, 0.6775, 0.1313], ["W", 0.1955, 0.1769, 0.0656], ["S", 0.8623, 0.8445, 0.0001], ["S", 0.8619, 0.8435, 0.1312], ["W", 0.3611, 0.5093, 0.0658], ["S", 0.0287, 0.1766, 0.0009], ["S", 0.0289, 0.177, 0.1316], ["W", 0.5288, 0.8435, 0.0669], ["S", 0.1944, 0.5095, 0.0001], ["S", 0.194, 0.5086, 0.1311], ["W", 0.5286, 0.3446, 0.0651], ["S", 0.1959, 0.0104, 0.0004], ["S", 0.1949, 0.0109, 0.1317], ["W", 0.6956, 0.6779, 0.0648], ["S", 0.3613, 0.344, 0.9999], ["S", 0.3615, 0.3432, 0.1308], ["W", 0.8613, 0.0104, 0.0661], ["S", 0.5277, 0.6774, 0.0003], ["S", 0.5284, 0.6742, 0.1316], ["W", 0.6957, 0.1773, 0.0661], ["S", 0.3628, 0.8441, 0.0009], ["S", 0.3614, 0.8435, 0.132], ["W", 0.8639, 0.5115, 0.0648], ["S", 0.5288, 0.1766, 0.0007], ["S", 0.5292, 0.179, 0.1314], ["W", 0.0291, 0.8438, 0.0656], ["S", 0.6954, 0.511, 0.9991], ["S", 0.6991, 0.514, 0.129], ["W", 0.0276, 0.3431, 0.066], ["S", 0.6945, 0.0097, 0.0009], ["S", 0.6956, 0.0113, 0.1322], ["Hf", 0.1373, 0.1158, 0.3015], ["Mg", 0.2643, 0.4761, 0.8005], ["Hf", 0.1276, 0.7837, 0.5251], ["O", 0.1546, 0.0005, 0.7826], ["O", 0.5212, 0.7649, 0.5056], ["Hf", 0.1649, 0.1947, 0.7333], ["O", 0.2238, 0.7423, 0.4113], ["O", 0.3396, 0.6731, 0.6612], ["O", 0.746, 0.0782, 0.3368], ["O", 0.0523, 0.1832, 0.3656], ["O", 0.8729, 0.3923, 0.3665], ["Mg", 0.9937, 0.1728, 0.5232], ["Mg", 0.9991, 0.0089, 0.4229], ["O", 0.9522, 0.6591, 0.3796], ["Hf", 0.6342, 0.639, 0.6647], ["Mg", 0.9365, 0.7952, 0.3314], ["Hf", 0.8796, 0.0215, 0.8533], ["Mg", 0.7144, 0.959, 0.4032], ["Hf", 0.0189, 0.5456, 0.7613], ["O", 0.378, 0.1041, 0.4453], ["O", 0.6066, 0.7631, 0.6018], ["O", 0.3567, 0.8928, 0.6227], ["O", 0.2932, 0.1861, 0.6751], ["O", 0.6105, 0.5357, 0.8196], ["Mg", 0.3564, 0.0706, 0.6324], ["Mg", 0.2982, 0.4756, 0.653], ["O", 0.357, 0.5338, 0.5734], ["O", 0.8423, 0.0282, 0.47], ["O", 0.8267, 0.3662, 0.7696], ["O", 0.4542, 0.4875, 0.6923], ["O", 0.4648, 0.9648, 0.7498], ["Mg", 0.2162, 0.9224, 0.4075], ["O", 0.4537, 0.1559, 0.5587], ["Hf", 0.174, 0.7233, 0.6543], ["O", 0.5316, 0.7547, 0.3778], ["O", 0.4437, 0.9111, 0.3099], ["O", 0.4881, 0.5599, 0.3016], ["O", 0.6731, 0.5322, 0.4122], ["O", 0.0427, 0.3887, 0.4625], ["O", 0.6263, 0.0135, 0.5567], ["O", 0.5484, 0.183, 0.6688], ["Hf", 0.5309, 0.3259, 0.4262], ["Mg", 0.2825, 0.9138, 0.7782], ["O", 0.0861, 0.4576, 0.8147], ["O", 0.77, 0.6386, 0.2986], ["Mg", 0.6487, 0.6636, 0.3604], ["Mg", 0.7764, 0.4912, 0.3443], ["O", 0.1357, 0.8784, 0.6831], ["O", 0.4182, 0.6642, 0.8023], ["Mg", 0.1908, 0.0296, 0.8685], ["Mg", 0.6735, 0.1648, 0.6172], ["Hf", 0.0149, 0.9162, 0.623], ["Mg", 0.7227, 0.4741, 0.7736], ["O", 0.9737, 0.5886, 0.4876], ["O", 0.2433, 0.8849, 0.8584], ["Hf", 0.6316, 0.1551, 0.7435], ["Mg", 0.8608, 0.6786, 0.4523], ["Mg", 0.1806, 0.4807, 0.5312], ["O", 0.9934, 0.1487, 0.7883], ["O", 0.551, 0.2753, 0.7743], ["O", 0.132, 0.3411, 0.6943], ["Hf", 0.4037, 0.7589, 0.4374], ["O", 0.963, 0.9619, 0.2593], ["O", 0.3666, 0.3387, 0.3853], ["Hf", 0.9788, 0.8468, 0.7467], ["O", 0.9191, 0.001, 0.5764], ["O", 0.1773, 0.9824, 0.5671], ["O", 0.9891, 0.0149, 0.6941], ["Hf", 0.5194, 0.0701, 0.4978], ["O", 0.7843, 0.1555, 0.6801], ["Mg", 0.4282, 0.7743, 0.7332], ["Mg", 0.8927, 0.3894, 0.5213], ["Mg", 0.1734, 0.4432, 0.2771], ["O", 0.0185, 0.0102, 0.8951], ["Mg", 0.9194, 0.2564, 0.3398], ["O", 0.0564, 0.8668, 0.466], ["Mg", 0.9094, 0.2708, 0.8121], ["O", 0.5767, 0.2897, 0.3458], ["O", 0.8798, 0.1934, 0.8896], ["O", 0.0066, 0.7215, 0.5956], ["Hf", 0.418, 0.772, 0.5828], ["Mg", 0.8373, 0.5356, 0.6348], ["O", 0.6786, 0.8408, 0.8774], ["Mg", 0.6406, 0.6276, 0.2416], ["Hf", 0.6154, 0.7124, 0.8055], ["O", 0.2845, 0.6341, 0.249], ["O", 0.8333, 0.863, 0.7925], ["O", 0.6269, 0.5288, 0.5881], ["O", 0.5636, 0.4172, 0.2323], ["O", 0.7359, 0.0791, 0.7925], ["O", 0.3246, 0.5448, 0.4595], ["Hf", 0.4356, 0.3466, 0.3006], ["Hf", 0.038, 0.5418, 0.4067], ["O", 0.0019, 0.5234, 0.6745], ["O", 0.9817, 0.2961, 0.2615], ["O", 0.8197, 0.8679, 0.3698], ["Mg", 0.9671, 0.3217, 0.6517], ["O", 0.8551, 0.7569, 0.6697], ["O", 0.5496, 0.9805, 0.4269], ["O", 0.7363, 0.728, 0.5023], ["Mg", 0.7933, 0.9557, 0.2952], ["Hf", 0.7362, 0.8982, 0.5355], ["Mg", 0.6034, 0.3519, 0.5556], ["Mg", 0.8184, 0.022, 0.7282], ["O", 0.6945, 0.4972, 0.6938], ["Hf", 0.4662, 0.753, 0.295], ["Hf", 0.5278, 0.5742, 0.5274], ["O", 0.2062, 0.7208, 0.7412], ["O", 0.0118, 0.3264, 0.5702], ["O", 0.9243, 0.6556, 0.7796], ["O", 0.4648, 0.3773, 0.5001], ["Mg", 0.457, 0.3339, 0.8278], ["O", 0.1959, 0.6515, 0.5685], ["O", 0.6405, 0.8135, 0.2524], ["O", 0.1065, 0.9685, 0.3586], ["O", 0.6583, 0.2795, 0.4775], ["O", 0.2931, 0.3204, 0.7932], ["O", 0.3217, 0.1385, 0.2872], ["O", 0.1549, 0.4709, 0.3589], ["O", 0.1506, 0.1965, 0.4763], ["O", 0.2455, 0.3179, 0.2755], ["O", 0.3469, 0.8626, 0.5075], ["Mg", 0.2872, 0.1492, 0.5133], ["O", 0.7746, 0.3637, 0.5871], ["O", 0.3702, 0.1991, 0.8873], ["Mg", 0.5718, 0.0896, 0.344], ["Mg", 0.4952, 0.3246, 0.6978], ["O", 0.625, 0.78, 0.7233], ["Hf", 0.2002, 0.356, 0.4166], ["H", 0.5771, 0.3562, 0.2073], ["H", 0.2481, 0.6858, 0.2295], ["H", 0.9251, 0.2898, 0.2296], ["H", 0.9503, 0.9374, 0.2196], ["H", 0.9481, 0.2433, 0.9184], ["H", 0.2777, 0.8425, 0.8843], ["H", 0.4282, 0.1774, 0.9107], ["H", 0.6121, 0.8459, 0.902]]}, "structure_after_r2scan": {"lattice_angstrom": [[10.97, 0.0, 0.0], [-5.485, 9.5, 0.0], [0.0, 0.0, 23.772]], "sites_fractional": [["W", 0.2127, 0.6711, 0.0634], ["S", 0.8786, 0.3384, 0.9976], ["S", 0.8787, 0.3386, 0.129], ["W", 0.3788, 0.0044, 0.0634], ["S", 0.0474, 0.6722, 0.9966], ["S", 0.0462, 0.6716, 0.1293], ["W", 0.212, 0.1709, 0.0624], ["S", 0.8783, 0.8374, 0.997], ["S", 0.8792, 0.8379, 0.129], ["W", 0.378, 0.5029, 0.0634], ["S", 0.0454, 0.1714, 0.9973], ["S", 0.0462, 0.1709, 0.1293], ["W", 0.5461, 0.8376, 0.0642], ["S", 0.212, 0.504, 0.9971], ["S", 0.2113, 0.503, 0.1292], ["W", 0.545, 0.3379, 0.0624], ["S", 0.212, 0.0036, 0.9971], ["S", 0.2117, 0.0047, 0.1291], ["W", 0.7122, 0.6711, 0.0629], ["S", 0.3785, 0.3387, 0.9965], ["S", 0.3771, 0.3354, 0.1285], ["W", 0.8789, 0.0047, 0.0631], ["S", 0.5446, 0.6706, 0.9976], ["S", 0.5449, 0.6684, 0.1297], ["W", 0.7121, 0.1711, 0.0634], ["S", 0.3801, 0.8377, 0.9976], ["S", 0.379, 0.8382, 0.1297], ["W", 0.8808, 0.5059, 0.0625], ["S", 0.5457, 0.1706, 0.9972], ["S", 0.5454, 0.1721, 0.1293], ["W", 0.0456, 0.8376, 0.0629], ["S", 0.7128, 0.5052, 0.9963], ["S", 0.7151, 0.5052, 0.1272], ["W", 0.0453, 0.3374, 0.0634], ["S", 0.7112, 0.0039, 0.9977], ["S", 0.7132, 0.0055, 0.1298], ["Hf", 0.1331, 0.119, 0.3032], ["Mg", 0.2554, 0.469, 0.7881], ["Hf", 0.1253, 0.787, 0.5256], ["O", 0.1479, 0.9992, 0.7823], ["O", 0.5183, 0.7687, 0.5063], ["Hf", 0.1595, 0.1876, 0.7353], ["O", 0.2176, 0.7442, 0.415], ["O", 0.3346, 0.6729, 0.6615], ["O", 0.7394, 0.0806, 0.3373], ["O", 0.047, 0.1871, 0.3669], ["O", 0.8674, 0.3947, 0.3689], ["Mg", 0.9908, 0.1745, 0.5253], ["Mg", 0.9951, 0.0124, 0.4248], ["O", 0.9478, 0.6626, 0.381], ["Hf", 0.6306, 0.6397, 0.6647], ["Mg", 0.9311, 0.798, 0.3337], ["Hf", 0.8728, 0.018, 0.8525], ["Mg", 0.71, 0.9637, 0.4046], ["Hf", 0.015, 0.5446, 0.7621], ["O", 0.3724, 0.106, 0.4461], ["O", 0.6044, 0.7673, 0.6031], ["O", 0.3528, 0.8943, 0.6245], ["O", 0.2878, 0.1872, 0.6749], ["O", 0.6068, 0.5366, 0.8209], ["Mg", 0.3539, 0.0725, 0.6328], ["Mg", 0.2959, 0.4758, 0.6537], ["O", 0.356, 0.5356, 0.5747], ["O", 0.838, 0.0317, 0.4714], ["O", 0.8224, 0.3646, 0.7699], ["O", 0.4512, 0.491, 0.6949], ["O", 0.4621, 0.9655, 0.7515], ["Mg", 0.2119, 0.9252, 0.4086], ["O", 0.4515, 0.159, 0.5596], ["Hf", 0.17, 0.7231, 0.6548], ["O", 0.5251, 0.7582, 0.3784], ["O", 0.4336, 0.9121, 0.3112], ["O", 0.4798, 0.5634, 0.3026], ["O", 0.6662, 0.5342, 0.4137], ["O", 0.0417, 0.3937, 0.4649], ["O", 0.622, 0.0158, 0.5577], ["O", 0.5446, 0.1837, 0.6703], ["Hf", 0.5243, 0.3265, 0.4266], ["Mg", 0.2771, 0.9131, 0.777], ["O", 0.0833, 0.456, 0.8141], ["O", 0.7645, 0.6419, 0.3001], ["Mg", 0.6418, 0.6662, 0.3628], ["Mg", 0.7713, 0.4945, 0.3467], ["O", 0.1309, 0.8777, 0.6844], ["O", 0.4105, 0.6576, 0.7994], ["Mg", 0.1838, 0.029, 0.8669], ["Mg", 0.671, 0.168, 0.6182], ["Hf", 0.0127, 0.917, 0.6239], ["Mg", 0.7192, 0.4745, 0.7748], ["O", 0.9675, 0.5902, 0.4891], ["O", 0.2388, 0.8853, 0.8579], ["Hf", 0.6286, 0.1566, 0.7444], ["Mg", 0.8561, 0.6812, 0.4543], ["Mg", 0.1806, 0.4832, 0.533], ["O", 0.9888, 0.1449, 0.7892], ["O", 0.5471, 0.2755, 0.7761], ["O", 0.1355, 0.3504, 0.7016], ["Hf", 0.3995, 0.7619, 0.4394], ["O", 0.9586, 0.9687, 0.2599], ["O", 0.3599, 0.3397, 0.3848], ["Hf", 0.9706, 0.8416, 0.7469], ["O", 0.9165, 0.0014, 0.5774], ["O", 0.1755, 0.9837, 0.5679], ["O", 0.9829, 0.0136, 0.6949], ["Hf", 0.5159, 0.0731, 0.499], ["O", 0.7818, 0.1562, 0.6812], ["Mg", 0.4247, 0.7759, 0.7331], ["Mg", 0.8948, 0.3951, 0.5241], ["Mg", 0.1678, 0.4459, 0.2798], ["O", 0.0113, 0.0064, 0.896], ["Mg", 0.9123, 0.2585, 0.3416], ["O", 0.0518, 0.8698, 0.4671], ["Mg", 0.9075, 0.2693, 0.8117], ["O", 0.5722, 0.2952, 0.3452], ["O", 0.8821, 0.1945, 0.8903], ["O", 0.0032, 0.7233, 0.5962], ["Hf", 0.4166, 0.7766, 0.5842], ["Mg", 0.8335, 0.5363, 0.6359], ["O", 0.6626, 0.8444, 0.8759], ["Mg", 0.6345, 0.6338, 0.2448], ["Hf", 0.6074, 0.71, 0.8054], ["O", 0.2749, 0.6368, 0.2502], ["O", 0.827, 0.858, 0.7936], ["O", 0.6213, 0.5306, 0.5883], ["O", 0.5558, 0.4275, 0.2301], ["O", 0.7323, 0.0777, 0.7938], ["O", 0.3253, 0.5469, 0.461], ["Hf", 0.43, 0.3502, 0.3005], ["Hf", 0.0323, 0.5446, 0.4089], ["O", 0.9977, 0.5226, 0.6751], ["O", 0.9755, 0.3032, 0.263], ["O", 0.8138, 0.8706, 0.3708], ["Mg", 0.9672, 0.3223, 0.6552], ["O", 0.8512, 0.7557, 0.6707], ["O", 0.5439, 0.983, 0.4275], ["O", 0.7319, 0.7307, 0.503], ["Mg", 0.7876, 0.9584, 0.2965], ["Hf", 0.7332, 0.9004, 0.5369], ["Mg", 0.6011, 0.3555, 0.5551], ["Mg", 0.8063, 0.0133, 0.7276], ["O", 0.69, 0.4972, 0.6947], ["Hf", 0.4587, 0.756, 0.2961], ["Hf", 0.5226, 0.5759, 0.5267], ["O", 0.2016, 0.7201, 0.7415], ["O", 0.0136, 0.3289, 0.5735], ["O", 0.9198, 0.6541, 0.7807], ["O", 0.459, 0.3778, 0.5003], ["Mg", 0.4532, 0.3344, 0.8297], ["O", 0.1934, 0.6539, 0.5684], ["O", 0.6333, 0.8177, 0.2531], ["O", 0.102, 0.9716, 0.3598], ["O", 0.6518, 0.2814, 0.4773], ["O", 0.2874, 0.3133, 0.7949], ["O", 0.3168, 0.1422, 0.2869], ["O", 0.1516, 0.476, 0.361], ["O", 0.147, 0.1997, 0.4774], ["O", 0.2392, 0.3205, 0.2755], ["O", 0.3448, 0.8667, 0.509], ["Mg", 0.2844, 0.1529, 0.5145], ["O", 0.7707, 0.3657, 0.5876], ["O", 0.3708, 0.1899, 0.8876], ["Mg", 0.5642, 0.0905, 0.3453], ["Mg", 0.4905, 0.3257, 0.6993], ["O", 0.6239, 0.7842, 0.7234], ["Hf", 0.1962, 0.3592, 0.418], ["H", 0.5937, 0.3764, 0.2112], ["H", 0.2323, 0.6902, 0.2375], ["H", 0.9148, 0.3008, 0.2335], ["H", 0.948, 0.9426, 0.2206], ["H", 0.9631, 0.249, 0.9137], ["H", 0.2645, 0.8334, 0.8828], ["H", 0.4285, 0.1499, 0.8974], ["H", 0.5937, 0.8706, 0.8861]]}, "definitions": "The barrier for holes is the channel's valence edge less the insulator's, and that for electrons is the insulator's conduction edge less the channel's. By our own rule, the glass's valence edge passes over one filled level for every 20 anions, which in oxides usually puts it 0.2 to 0.7 eV under the highest, and with nitrogen can put it further. Its conduction edge passes over up to as many empty levels that are spread over fewer than ten atoms.", "run_times": ["r²SCAN and HSE06 on the channel in our DFT code, 2 runs (3 to 12 atoms): 22 to 28 s each on 16 vCPUs (AMD EPYC, Intel Xeon).", "melt, quench and vibrations of the glass with PET-MAD, 6 runs (113 atoms): 3,678 to 3,972 s each on 4 vCPUs (AMD EPYC).", "r²SCAN relaxation of the glass in our DFT code, 6 runs (113 atoms): 161 to 482 s each on 16 vCPUs (AMD EPYC, Intel Xeon).", "levels of the glass in our DFT code, once with HSE06 and twice with dielectric-dependent PBE0, 6 runs (113 atoms): 420 to 601 s each on 16 vCPUs (AMD EPYC).", "melt and quench of the film with PET-MAD, 16 runs (137 atoms): 1,039 to 3,076 s each on 4 vCPUs (AMD EPYC, Intel Xeon).", "relaxation of the sheet on the film with PET-MAD and D3, 16 runs (173 atoms): 368 to 714 s each on 4 vCPUs (AMD EPYC).", "r²SCAN+rVV10 relaxation of the stack in our DFT code, 16 runs (173 atoms): 63 to 278 s each on 16 vCPUs (AMD EPYC, Intel Xeon)."]}